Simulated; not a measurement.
{"formula": "Mn3Fe2V(PO4)6", "space_group": "P1", "property": "electric field gradients and quadrupole couplings", "method": {"name": "r²SCAN+U (U = 1.7 eV on Mn, 2.5 eV on Fe and 1 eV on V)", "program": "dft", "known_error": "In our tests on 74 crystals, none a known magnet or with a U, 83 quadrupole couplings lay typically 10% from the measured ones, but small ones can be far off, and in four salts with nearly degenerate d orbitals Fe's Mössbauer splittings were mostly 1.6 to 3 times too large."}, "notes": ["The gradients are for atoms at rest. Vzz is the tensor's principal value of largest size. A coupling is the size of eQVzz/h, for the isotope's tabulated quadrupole moment Q (Stone, IAEA, INDC(NDS)-0833, 2021). A site's number counts its element's sites in the structure's order.", "The gradients are those of the magnetic state, whose order, uneven filling of the orbitals or slight distortion can give a site a gradient or an asymmetry that the structure's symmetry forbids. Where it makes a site's atoms differ, the largest is given. An NQR line leaves out the hyperfine field of that order, which would split it.", "The remaining notes are on the crystal's structure and ground state.", "In our tests on oxides, the gap in r²SCAN with a U missed measured ones by 0.5 eV on average, and was about as often too wide as too narrow.", "r²SCAN+U can choose the wrong magnetic order, or give one to a crystal that really has none.", "With a U, an order of the d orbitals can distort a crystal far more than it really does."], "caution": "Some of these results are doubtful; see the notes after them.", "values": {"sites": {"Mn1": {"Vzz_1e21_V_per_m2": 1.04, "asymmetry": 0.71, "isotope": "55Mn", "quadrupole_coupling_size_MHz": 8.33, "highest_NQR_line_MHz": 2.31}, "Mn2": {"Vzz_1e21_V_per_m2": -7.32, "asymmetry": 0.2, "isotope": "55Mn", "quadrupole_coupling_size_MHz": 58.4, "highest_NQR_line_MHz": 17.4}, "Mn3": {"Vzz_1e21_V_per_m2": -6.82, "asymmetry": 0.15, "isotope": "55Mn", "quadrupole_coupling_size_MHz": 54.4, "highest_NQR_line_MHz": 16.2}, "Fe1": {"Vzz_1e21_V_per_m2": 18.2, "asymmetry": 0.19}, "Fe2": {"Vzz_1e21_V_per_m2": 18.1, "asymmetry": 0.16}, "V": {"Vzz_1e21_V_per_m2": -10.2, "asymmetry": 0.4, "Vzz_axis": "at 59° to its shortest bond (to O)", "isotope": "51V", "quadrupole_coupling_size_MHz": 12.9, "highest_NQR_line_MHz": 2.72}, "P1": {"Vzz_1e21_V_per_m2": 1.88, "asymmetry": 0.8}, "P2": {"Vzz_1e21_V_per_m2": 1.2, "asymmetry": 0.08}, "P3": {"Vzz_1e21_V_per_m2": -1.6, "asymmetry": 0.99}, "P4": {"Vzz_1e21_V_per_m2": -2.67, "asymmetry": 0.73}, "P5": {"Vzz_1e21_V_per_m2": 1.45, "asymmetry": 0.14}, "P6": {"Vzz_1e21_V_per_m2": -2.53, "asymmetry": 0.97}, "O1": {"Vzz_1e21_V_per_m2": 9.05, "asymmetry": 0.14, "isotope": "17O", "quadrupole_coupling_size_MHz": 5.6, "highest_NQR_line_MHz": 1.67}, "O2": {"Vzz_1e21_V_per_m2": 11.2, "asymmetry": 0.19, "isotope": "17O", "quadrupole_coupling_size_MHz": 6.94, "highest_NQR_line_MHz": 2.07}, "O3": {"Vzz_1e21_V_per_m2": 11.0, "asymmetry": 0.21, "isotope": "17O", "quadrupole_coupling_size_MHz": 6.82, "highest_NQR_line_MHz": 2.03}, "O4": {"Vzz_1e21_V_per_m2": 12.3, "asymmetry": 0.23, "isotope": "17O", "quadrupole_coupling_size_MHz": 7.64, "highest_NQR_line_MHz": 2.27}, "O5": {"Vzz_1e21_V_per_m2": 12.9, "asymmetry": 0.18, "isotope": "17O", "quadrupole_coupling_size_MHz": 7.98, "highest_NQR_line_MHz": 2.38}, "O6": {"Vzz_1e21_V_per_m2": 12.2, "asymmetry": 0.25, "isotope": "17O", "quadrupole_coupling_size_MHz": 7.57, "highest_NQR_line_MHz": 2.24}, "O7": {"Vzz_1e21_V_per_m2": 9.73, "asymmetry": 0.49, "isotope": "17O", "quadrupole_coupling_size_MHz": 6.02, "highest_NQR_line_MHz": 1.73}, "O8": {"Vzz_1e21_V_per_m2": 9.76, "asymmetry": 0.89, "isotope": "17O", "quadrupole_coupling_size_MHz": 6.04, "highest_NQR_line_MHz": 1.63}, "O9": {"Vzz_1e21_V_per_m2": 9.63, "asymmetry": 0.94, "isotope": "17O", "quadrupole_coupling_size_MHz": 5.96, "highest_NQR_line_MHz": 1.59}, "O10": {"Vzz_1e21_V_per_m2": 9.85, "asymmetry": 0.89, "isotope": "17O", "quadrupole_coupling_size_MHz": 6.1, "highest_NQR_line_MHz": 1.64}, "O11": {"Vzz_1e21_V_per_m2": 9.88, "asymmetry": 0.87, "isotope": "17O", "quadrupole_coupling_size_MHz": 6.12, "highest_NQR_line_MHz": 1.65}, "O12": {"Vzz_1e21_V_per_m2": 9.93, "asymmetry": 0.44, "isotope": "17O", "quadrupole_coupling_size_MHz": 6.15, "highest_NQR_line_MHz": 1.78}, "O13": {"Vzz_1e21_V_per_m2": 9.81, "asymmetry": 0.15, "isotope": "17O", "quadrupole_coupling_size_MHz": 6.07, "highest_NQR_line_MHz": 1.81}, "O14": {"Vzz_1e21_V_per_m2": 10.1, "asymmetry": 0.16, "isotope": "17O", "quadrupole_coupling_size_MHz": 6.26, "highest_NQR_line_MHz": 1.87}, "O15": {"Vzz_1e21_V_per_m2": 10.1, "asymmetry": 0.22, "isotope": "17O", "quadrupole_coupling_size_MHz": 6.26, "highest_NQR_line_MHz": 1.86}, "O16": {"Vzz_1e21_V_per_m2": 11.0, "asymmetry": 0.18, "isotope": "17O", "quadrupole_coupling_size_MHz": 6.82, "highest_NQR_line_MHz": 2.03}, "O17": {"Vzz_1e21_V_per_m2": 11.2, "asymmetry": 0.18, "isotope": "17O", "quadrupole_coupling_size_MHz": 6.94, "highest_NQR_line_MHz": 2.07}, "O18": {"Vzz_1e21_V_per_m2": 9.12, "asymmetry": 0.25, "isotope": "17O", "quadrupole_coupling_size_MHz": 5.65, "highest_NQR_line_MHz": 1.67}, "O19": {"Vzz_1e21_V_per_m2": -10.4, "asymmetry": 0.94, "isotope": "17O", "quadrupole_coupling_size_MHz": 6.46, "highest_NQR_line_MHz": 1.73}, "O20": {"Vzz_1e21_V_per_m2": -10.7, "asymmetry": 0.86, "isotope": "17O", "quadrupole_coupling_size_MHz": 6.64, "highest_NQR_line_MHz": 1.8}, "O21": {"Vzz_1e21_V_per_m2": 10.4, "asymmetry": 0.99, "isotope": "17O", "quadrupole_coupling_size_MHz": 6.46, "highest_NQR_line_MHz": 1.71}, "O22": {"Vzz_1e21_V_per_m2": 9.42, "asymmetry": 0.56, "isotope": "17O", "quadrupole_coupling_size_MHz": 5.83, "highest_NQR_line_MHz": 1.66}, "O23": {"Vzz_1e21_V_per_m2": 9.18, "asymmetry": 0.73, "isotope": "17O", "quadrupole_coupling_size_MHz": 5.68, "highest_NQR_line_MHz": 1.57}, "O24": {"Vzz_1e21_V_per_m2": 9.08, "asymmetry": 0.6, "isotope": "17O", "quadrupole_coupling_size_MHz": 5.62, "highest_NQR_line_MHz": 1.59}}}, "structure": {"cell": {"a": 8.234, "b": 8.437, "c": 8.532, "alpha": 60.41, "beta": 61.29, "gamma": 89.98}, "sites": [["Mn", "1a", 0, 0, 0], ["Mn", "1a", 0.1443, 0.7119, 0.577], ["Mn", "1a", 0.5019, 0.5026, 0.992], ["Fe", "1a", 0.07, 0.3578, 0.2836], ["Fe", "1a", 0.5725, 0.8572, 0.2841], ["V", "1a", 0.6417, 0.2176, 0.57], ["P", "1a", 0.3064, 0.3906, 0.5068], ["P", "1a", 0.3195, 0.8162, 0.7887], ["P", "1a", 0.3341, 0.1141, 0.0629], ["P", "1a", 0.8235, 0.3129, 0.0801], ["P", "1a", 0.8237, 0.8981, 0.7845], ["P", "1a", 0.8257, 0.6145, 0.4844], ["O", "1a", 0.0054, 0.4682, 0.8784], ["O", "1a", 0.0088, 0.8682, 0.6528], ["O", "1a", 0.0135, 0.6698, 0.4633], ["O", "1a", 0.1331, 0.8548, 0.9078], ["O", "1a", 0.1363, 0.2327, 0.733], ["O", "1a", 0.1413, 0.0365, 0.1016], ["O", "1a", 0.2707, 0.401, 0.3433], ["O", "1a", 0.3047, 0.6212, 0.9662], ["O", "1a", 0.3089, 0.2797, 0.0953], ["O", "1a", 0.3341, 0.5872, 0.4774], ["O", "1a", 0.3389, 0.8045, 0.6057], ["O", "1a", 0.3736, 0.96, 0.222], ["O", "1a", 0.5016, 0.3526, 0.4654], ["O", "1a", 0.5021, 0.9747, 0.6758], ["O", "1a", 0.5073, 0.1894, 0.8343], ["O", "1a", 0.6341, 0.3459, 0.103], ["O", "1a", 0.6397, 0.7355, 0.9145], ["O", "1a", 0.642, 0.5691, 0.6854], ["O", "1a", 0.8103, 0.1145, 0.1073], ["O", "1a", 0.8143, 0.7779, 0.2942], ["O", "1a", 0.8137, 0.9221, 0.9586], ["O", "1a", 0.8282, 0.0949, 0.617], ["O", "1a", 0.8304, 0.2831, 0.2725], ["O", "1a", 0.8357, 0.4454, 0.4556]], "relaxed_in": "r²SCAN+U (U = 1.7 eV on Mn, 2.5 eV on Fe and 1 eV on V)", "starting_structure": "a calculated one from the Materials Project"}, "ground_state": {"method": "r²SCAN+U", "program": "dft", "energy_above_hull_meV_per_atom": 68, "magnetic_order": "ferromagnetic", "kind_of_order_is_decided_in_this_method": false}, "notes_on_the_results": {"notes": ["By Löwdin's projections, V's d orbitals hold 3.07 electrons, and dxy + dx²−y² − (dxz + dyz)/2 − dz² is −0.59, with z along the axis of Vzz. These counts move charge from anions to cations, so they compare only between sites with like neighbours, and to about 0.03 electron. A positive imbalance makes Vzz more positive, but uneven p orbitals, which aren't counted, often outweigh it.", "Where the asymmetry is near 1, Vzz's sign and axis say little.", "The remaining notes are on the crystal's structure and ground state.", "The crystal's relaxation began in space group R3 with 36 atoms in the primitive cell, and didn't keep that symmetry.", "The magnetic order is undecided, since the lowest states are too close to rank with confidence.", "The gap depends on the order: in r²SCAN+U and on the same k-points, another state, with opposed spins and no net moment, has a gap that is 0.17 eV wider.", "The electrons with a U may settle in several states, and this is the lowest that a search found in this cell."]}, "run_times": {"this_property": ["r²SCAN+U single point with electric field gradients (36 atoms, 180 k-points, spin-polarised): 6.2 min on 16 vCPUs (AMD EPYC).", "r²SCAN+U single point (36 atoms, 180 k-points, spin-polarised): 7.8 min on 16 vCPUs (AMD EPYC).", "Together these used 3.8 vCPU-hours."]}}